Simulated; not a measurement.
{"formula": "Cs2AgAuH6", "space_group": "I4/mmm", "property": "Mössbauer parameters", "of": {"nucleus": "197Au"}, "method": {"name": "r²SCAN", "program": "dft", "known_error": "Those of linear gold(I) were 11 to 38% too small, and those of square-planar gold(III) up to 1.9 mm/s off, most of all where the measured one is near zero."}, "notes": ["Spin–orbit coupling is left out, which can move the gradients at and beside Au. In our tests it moved some heavy elements' by next to nothing, and Bi's in Bi₂Se₃ by over half.", "The line was fitted to shifts from −1.47 to +2.45 mm/s, so one outside that range may be further off.", "The remaining notes are on the crystal's structure and ground state.", "The gap in r²SCAN is typically 20 to 30% too narrow, by our tests."], "values": {"sites": {"Au": {"isomer_shift_mm_per_s": null, "quadrupole_splitting_mm_per_s": 9.23, "Vzz_1e21_V_per_m2": 87.0, "asymmetry": 0, "Vzz_axis": "along c"}}}, "structure": {"cell": {"a": 6.289, "c": 9.523}, "sites": [["Cs", "4d", 0, 0.5, 0.25], ["Ag", "2a", 0, 0, 0], ["Au", "2b", 0, 0, 0.5], ["H", "4e", 0, 0, 0.1778], ["H", "8h", 0.3155, 0.3155, 0]], "relaxed_in": "r²SCAN", "starting_structure": "a calculated one, made by putting other elements into a structure from the Materials Project or the Crystallography Open Database and relaxing it with the learned potential PET-OMat"}, "ground_state": {"method": "r²SCAN", "program": "dft", "energy_above_hull_meV_per_atom": 6, "magnetic_order": "none"}, "notes_on_the_results": {"notes": ["The parameters are for atoms at rest. Velocities are for the γ ray of 77.3 keV. The splitting has the sign of eQVzz, for the ground level's tabulated quadrupole moment Q of +547 mb (Stone, IAEA, INDC(NDS)-0833, 2021).", "At Au the isomer shift comes out as +5.10 mm/s.", "By Löwdin's projections in the DFT code, Au's d orbitals hold 9.40 electrons, and dxy + dx²−y² − (dxz + dyz)/2 − dz² is −0.38, with z along the axis of Vzz. These counts move charge from anions to cations, so they compare only between sites with like neighbours, and to about 0.03 electron. A positive imbalance makes Vzz more positive, but uneven p orbitals, which aren't counted, often outweigh it.", "The isomer shift is against a source in Pt, from the density at the nucleus by a straight line that is fitted to the measured shifts of 12 sites. It misses those by nearly a fifth of their range, so the shift isn't given as a value."]}, "run_times": {"this_property": ["r²SCAN single point with electric field gradients (10 atoms, 200 k-points): 19 s on 4 vCPUs (Intel Xeon).", "r²SCAN single point (10 atoms, 200 k-points): 15 s on 4 vCPUs (Intel Xeon).", "Together these used 2.3 vCPU-minutes."]}}